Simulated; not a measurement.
{"formula": "DyAs", "space_group": "Fm-3m", "property": "Seebeck coefficient against doping and temperature", "of": {"carriers": "holes"}, "method": {"name": "Boltzmann equation at a constant relaxation time, on r²SCAN's bands with spin–orbit coupling", "program": "VASP 6.6.1 and BoltzTraP2 26.3.1", "known_error": "In our tests on six undoped semimetals at 300 K, it had the wrong sign in four, and missed the measured coefficients by 9 to 177 μV/K. In later tests with our DFT code on ScAs and WSi₂, whose bands overlap by over 1 eV, it had the right signs, and missed their small coefficients by up to 7 μV/K. Our only test on a doped crystal whose bands overlap by over 0.1 eV in r²SCAN was Cu₃SbSe₄, which is really a semiconductor, and there it missed measured coefficients by up to 340 μV/K."}, "notes": ["The bands are VASP's, with its own PAW files, since our DFT code can't give spin–orbit coupling with the PAW files that we made to hold 4f in the core. So their gap without the coupling can differ from the ground state's.", "Each mass is that of one parabolic band with as many holes and the same conductivity or Seebeck coefficient. Those are of the holes alone, and count the undoped crystal's own among them.", "While one sign of carrier conducts, the coefficient depends on how the relaxation time changes with energy, and not on its length. The second set of values has scattering in proportion to the density of states, which in doped crystals missed measurements by more, nearly always falling short, and sometimes had the wrong sign. Among undoped semimetals it had the measured sign in CoSi, NbP, NbAs, TaAs and ScAs, but on r²SCAN's bands not in Fe₂VAl.", "Doping only moves the Fermi level in the static crystal's bands, which is crude at 10²¹ per cm³. Phonon drag and polarons are left out, and whether the crystal can be so doped or so heated isn't calculated.", "The remaining notes are on the crystal's structure and ground state.", "Dy is calculated as trivalent, with its 4f electrons held in the core, so their moment and levels are left out. Its PAW file is pslibrary's, regenerated with an added f projector that was set by agreement with VASP."], "caution": "Some of these results are doubtful; see the notes after them.", "values": {"net_doping_per_cm3": [1e+18, 1e+19, 1e+20, 1e+21], "seebeck_coefficient_microvolt_per_K": {"300 K": [-7, -7, -6, 11], "600 K": [-14, -14, -11, 21], "900 K": [-19, -18, -15, 29]}, "seebeck_coefficient_with_scattering_by_density_of_states_microvolt_per_K": {"300 K": [-6, -6, -5, 4], "600 K": [-11, -11, -10, 4], "900 K": [-14, -14, -13, 1]}, "conductivity_over_relaxation_time_1e18_per_ohm_m_s": {"300 K": [79, 79, 77, 82], "600 K": [81, 80, 79, 85], "900 K": [84, 83, 82, 88]}, "undoped_seebeck_coefficient_microvolt_per_K": {"300 K": -7, "600 K": -14, "900 K": -19}, "undoped_seebeck_coefficient_with_scattering_by_density_of_states_microvolt_per_K": {"300 K": -6, "600 K": -11, "900 K": -14}, "undoped_conductivity_over_relaxation_time_1e18_per_ohm_m_s": {"300 K": 79, "600 K": 81, "900 K": 84}, "undoped_carriers_of_each_sign_per_cm3": {"300 K": 3.2e+20, "600 K": 3.4e+20, "900 K": 3.7e+20}, "fermi_level_below_the_valence_band_top_eV": {"300 K": [0.51, 0.51, 0.54, 0.8], "600 K": [0.51, 0.51, 0.54, 0.8], "900 K": [0.51, 0.51, 0.54, 0.79]}, "conductivity_mass_in_electron_masses": {"300 K": [0.28, 0.28, 0.29, 0.36], "600 K": [0.29, 0.29, 0.3, 0.37], "900 K": [0.3, 0.3, 0.31, 0.38]}, "seebeck_mass_in_electron_masses": {"300 K": [0.41, 0.41, 0.44, 0.61], "600 K": [0.42, 0.42, 0.44, 0.62], "900 K": [0.44, 0.44, 0.46, 0.64]}, "highest_power_factor_over_relaxation_time_1e10_W_per_m_K2_s": {"300 K": 0.97, "600 K": 3.7, "900 K": 7.4}, "doping_at_that_power_factor_per_cm3": {"300 K": 1e+21, "600 K": 1e+21, "900 K": 1e+21}, "seebeck_coefficient_at_that_power_factor_microvolt_per_K": {"300 K": 11, "600 K": 21, "900 K": 29}, "overlap_of_these_bands_eV": 0.85}, "structure": {"cell": {"a": 5.803}, "sites": [["Dy", "4a", 0, 0, 0], ["As", "4b", 0.5, 0.5, 0.5]], "relaxed_in": "r²SCAN", "starting_structure": "a measured one from the Crystallography Open Database"}, "ground_state": {"method": "r²SCAN", "program": "our DFT code", "energy_above_hull_meV_per_atom": 0, "magnetic_order_without_4f_moments": "none"}, "notes_on_the_results": {"notes": ["The undoped crystal's own electrons and holes change the coefficient by 10 μV/K or more up to 10²⁰ per cm³ at 300 K, up to 10²¹ at 600 K and up to 10²¹ at 900 K, and the second set's often at heavier doping and lower temperature too. Those values, of which some even have their sign reversed, hang on the overlap, and on giving electrons and holes the same relaxation time. r²SCAN can close a real gap. In our DFT code and without spin–orbit coupling, HSE06 gives these bands no gap.", "The bands have an overlap of 0.85 eV, against an overlap of 0.70 eV without spin–orbit coupling. A narrow gap or an overlap can change much with the method, and these results with it. The 4f electrons of Dy are held in the core. That leaves out their moments, which would scatter the carriers, and their levels, which may lie in the gap and trap them.", "Within 0.3 eV of their top, the valence bands have maxima at Γ (one valley, shared by 2 bands).", "BoltzTraP2 interpolated the bands from 530 k-points that symmetry leaves distinct, and misses further points in and around the overlap by about 1 meV.", "If the real crystal has a gap, even HSE06 may leave it too narrow or closed, since the structure was relaxed without one, which can move the bonds that set it.", "The undoped values hang on the overlap, and the coefficient above all on the assumption that electrons and holes have the same relaxation time.", "The highest power factor is sought among the dopings of 10¹⁷ to 10²¹ per cm³ that give the coefficient the carriers' own sign, and leave the Fermi level within 0.5 eV of the overlap. At 300, 600 and 900 K it is still rising at one of those limits. At 300, 600 and 900 K its coefficient is under 100 μV/K in size, so the carriers' own conduction of heat would leave a poor thermoelectric."]}, "run_times": {"this_property": ["VASP, r²SCAN single point, 2 runs (2 atoms): 11 s (5×5×5 k-mesh, light settings) and 41 s (13×13×13 k-mesh) on 4 vCPUs.", "VASP, r²SCAN single point with band energies (2 atoms, 1,024 k-points, bands at 96 k-points): 56 s on 4 vCPUs (AMD EPYC).", "VASP, r²SCAN+SOC single point with band energies, 4 runs (2 atoms, 1,024 k-points): from 3.8 min (bands at 35 k-points) to 9.9 min (bands at 243 k-points) on 4 vCPUs (AMD EPYC), summing to 27 min.", "BoltzTraP2, band interpolation and Boltzmann transport (2 atoms, 6 bands, 530 irreducible k-points): 33 s on 4 vCPUs (AMD EPYC).", "BoltzTraP2, band interpolation and search for valleys (2 atoms, 6 bands, 530 irreducible k-points): 36 s on 4 vCPUs (AMD EPYC).", "Together these used 2.0 vCPU-hours."]}}